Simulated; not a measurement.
{"formula": "MgAg8", "space_group": "I4/mmm", "property": "Bader charges", "method": {"name": "r²SCAN, with Bader's analysis of the density", "program": "our DFT code", "known_error": "In our tests on over 100 crystals, our DFT code's and VASP's mean charges of an element differed by 0.01 e in the median, and by about 0.3 e at most, in perchlorates, where our DFT code's match a calculation with all the electrons."}, "notes": ["Sites are numbered by element in the order of the structure's list, and are given only where an element's atoms differ by 0.05 e or more.", "A Bader charge is not an oxidation state: in a salt it's usually smaller, and in an alloy it also counts how the atoms share the space.", "Our own script averages the atoms' charges, and gives any maximum of the density on a bond between two like atoms of a non-metal or metalloid to those atoms.", "Electrons between the atoms, as in an electride, count as an atom's unless the density has a maximum there."], "values": {"mean_charges_e": {"Mg": 1.57, "Ag": -0.2}, "charges_of_unlike_sites_e": {"Ag1": -0.26, "Ag2": -0.14}, "mean_basin_volumes_Å3": {"Mg": 6.2, "Ag": 18.8}}, "structure": {"cell": {"a": 8.699, "c": 4.128}, "sites": [["Mg", "2a", 0, 0, 0], ["Ag", "8h", 0.3335, 0.3335, 0], ["Ag", "8i", 0.333, 0, 0]], "relaxed_in": "r²SCAN", "starting_structure": "a calculated one from the Alexandria database"}, "ground_state": {"method": "r²SCAN", "program": "our DFT code", "energy_above_hull_meV_per_atom": 4, "magnetic_order": "none"}, "run_times": {"this_property": ["Our DFT code, r²SCAN single point with Bader charges (9 atoms, 648 k-points): 21 s on 4 vCPUs (AMD EPYC)."]}}